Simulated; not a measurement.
{"formula": "Cs3Sm2TmSe6", "space_group": "C2/m", "property": "relaxed structure and formation energy", "method": {"name": "r²SCAN+rVV10", "program": "our DFT code"}, "notes": ["A learned potential took the relaxation's first steps, and DFT finished it. No distortion of lower symmetry was looked for, except any that an order of spins or orbitals brings, so the crystal may be unstable against one.", "The hull is built from a list of measured and predicted phases of these elements, in the same method. Most of those were relaxed by a learned potential and then loosely by DFT, which in a few left the potential's cell as it was.", "A label such as Cs1 counts that element's sites, in the structure's order.", "The formation energy is relative to bcc Cs, rhombohedral Sm, hcp Tm (taken without spin, though weak 5d moments would lower that metal by about 25 meV per atom in r²SCAN with 4f frozen) and trigonal Se.", "Our list of phases has no other structure of this formula, so none was compared.", "Sm and Tm are calculated as trivalent, with their 4f electrons held in the core, so those moments and levels are left out. Their PAW files are pslibrary's, regenerated with an added f projector that was set by agreement with VASP.", "Holding 4f in the core leaves false steps in formation energy from one lanthanide to the next. The energy above the hull mostly cancels these steps. A frozen 4f shell overstates the lanthanides' contraction. In our r²SCAN tests against measured cells, insulators' volumes were typically 2% too large with Pr or Nd and 1 to 2% too small with Dy to Tm, against 0.5% too large with Y, La or Lu. Sm's empty 4f level may really lie below the conduction band, and narrow the gap. Tm's empty 4f level may really lie below the conduction band, and narrow the gap.", "The gap in r²SCAN+rVV10 is usually too narrow, unless a real 4f level lies inside it."], "values": {"formation_energy_eV_per_atom": -2.033, "energy_above_hull_meV_per_atom": 3, "band_gap_eV": 2.08, "gap_is_direct": false, "least_direct_gap_eV": 2.48, "density_g_per_cm3": 5.73, "volume_Å3_per_atom": 32.44, "magnetic_order_without_4f_moments": "none", "dimensions_of_bonding": 3, "is_polar": false, "nearest_neighbours_Å": {"Tm–Se": 2.85, "Sm–Se": 2.93, "Cs–Se": 3.55}, "neighbours": {"Cs1": "6 Se (4 at 3.55 and 2 at 3.61 Å)", "Cs2": "6 Se (2 at 3.55, 2 at 3.56 and 2 at 3.60 Å)", "Sm": "6 Se (4 at 2.93 and 2 at 2.94 Å) [SmSe₆ octahedron, angles 84 to 94°]", "Tm": "6 Se (4 at 2.85 and 2 at 2.86 Å) [TmSe₆ octahedron]", "Se1": "1 Tm at 2.86 Å, 2 Sm at 2.94 Å and 3 Cs (2 at 3.56 and 1 at 3.61 Å)", "Se2": "1 Tm at 2.85 Å, 2 Sm at 2.93 Å and 3 Cs (2 at 3.55 and 1 at 3.60 Å)"}, "lowest_mixture_of_other_formulas": [{"formula": "CsSmSe2", "space_group": "R-3m", "share_of_atoms": 0.667, "formation_energy_eV_per_atom": -2.04, "structure_is_by_analogy": true}, {"formula": "CsTmSe2", "space_group": "R-3m", "share_of_atoms": 0.333, "formation_energy_eV_per_atom": -2.029, "structure_is_by_analogy": true}], "energy_above_that_mixture_meV_per_atom": 3}, "structure": {"cell": {"a": 7.35, "b": 12.73, "c": 8.674, "beta": 106.41}, "sites": [["Cs", "2a", 0, 0, 0], ["Cs", "4g", 0, 0.331, 0], ["Sm", "4h", 0, 0.1665, 0.5], ["Tm", "2d", 0, 0.5, 0.5], ["Se", "4i", 0.2381, 0, 0.6888], ["Se", "8j", 0.225, 0.3375, 0.6877]], "relaxed_in": "r²SCAN+rVV10", "before_relaxation": {"source": "a calculated one from the Alexandria database", "space_group": "C2/m", "cell": {"a": 7.462, "b": 12.924, "c": 8.747, "beta": 106.52}, "sites": [["Cs", "2a", 0, 0, 0], ["Cs", "4g", 0, 0.3315, 0], ["Sm", "4h", 0, 0.1665, 0.5], ["Tm", "2d", 0, 0.5, 0.5], ["Se", "4i", 0.2372, 0, 0.6874], ["Se", "8j", 0.2249, 0.3373, 0.6865]]}}, "notes_on_the_results": {"notes": ["Through its 6 Se, Sm shares edges with 3 Sm and 3 Tm. Through its 6 Se, Tm shares edges with 6 Sm. That count leaves out Cs.", "No moments survive from a start with parallel spins.", "The band gap is indirect, from Γ to the zone-boundary point k = (0, 1, 0). The least direct gap lies at a point near k = (0.5, 0.39, −0.5). Here k is in the reciprocal axes of the conventional cell."], "on_the_method": {"known_error": "On compounds with a large volume per atom in our tests, it missed measured formation enthalpies by 0.06 eV per atom and volumes by 1.7% on average. Its competing phases and elements may have used any of our builds. Put on one zero, their energies agreed within 0.13 meV per atom in nine of ten, but about one magnetic run in fifty ended in another state."}}, "run_times": {"relaxation_and_ground_state": ["The learned potential PET-OMat, first guess at the structure, which DFT may not use (12 atoms): 10 s on 4 vCPUs (Intel Xeon).", "Our DFT code, r²SCAN+rVV10 single point (12 atoms, 3×3×3 k-mesh, spin-polarised): 29 s on 4 vCPUs (Intel Xeon).", "Our DFT code, r²SCAN+rVV10 single point (12 atoms, 100 k-points): 15 s on 16 vCPUs (Intel Xeon).", "Our DFT code, r²SCAN+rVV10 relaxation (12 atoms, 3×3×3 k-mesh, 5 steps): 15 s on 16 vCPUs (Intel Xeon).", "Our DFT code, r²SCAN+rVV10 single point with band energies, 3 runs (12 atoms, 3×3×3 k-mesh): from 12 s (bands at 77 k-points) to 14 s (bands at 51 k-points) on 16 vCPUs (Intel Xeon), summing to 40 s.", "Together these used 21 vCPU-minutes."]}}